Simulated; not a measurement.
{"formula": "V3Sn", "space_group": "Cmcm", "property": "Bader charges", "method": {"name": "r²SCAN, with Bader's analysis of the density", "program": "our DFT code", "known_error": "In our tests on over 100 crystals, our DFT code's and VASP's mean charges of an element differed by 0.01 e in the median, and by about 0.3 e at most, in perchlorates, where our DFT code's match a calculation with all the electrons."}, "notes": ["A Bader charge is not an oxidation state: in a salt it's usually smaller, and in an alloy it also counts how the atoms share the space.", "Our own script averages the atoms' charges, and gives any maximum of the density on a bond between two like atoms of a non-metal or metalloid to those atoms.", "Electrons between the atoms, as in an electride, count as an atom's unless the density has a maximum there.", "The values leave out spin–orbit coupling.", "The remaining notes are on the crystal's structure and ground state.", "A real form can lie above another if it is made at high pressure or temperature. DFT can also misrank two forms, as r²SCAN puts rutile above anatase, and hcp Co above bcc.", "r²SCAN can give a metal moments that are too large, or that the real one lacks, and can choose the wrong order."], "caution": "The crystal's structure or ground state is in some doubt; see the notes after the results.", "structure": {"cell": {"a": 5.894, "b": 9.433, "c": 4.455}, "sites": [["V", "4c", 0, 0.128, 0.25], ["V", "8g", 0.2377, 0.9139, 0.25], ["Sn", "4c", 0, 0.6633, 0.25]], "relaxed_in": "r²SCAN", "starting_structure": "a measured one from the Crystallography Open Database"}, "values": {"mean_charges_e": {"V": 0.36, "Sn": -1.09}, "mean_basin_volumes_Å3": {"V": 12.8, "Sn": 23.4}}, "ground_state": {"method": "r²SCAN", "program": "our DFT code", "energy_above_hull_meV_per_atom": 33, "magnetic_order": "antiferromagnetic"}, "notes_on_the_results": {"notes": ["The remaining notes are on the crystal's structure and ground state.", "The crystal's relaxation began in space group P6_3/mmc with 8 atoms in the primitive cell, and didn't keep that symmetry.", "The crystal lies 33 meV per atom above another structure of this formula, a measured one (COD 1540204) in space group Pm-3n.", "Against the structure on which the magnetic orders were first compared, the lowest one's relaxation strains the crystal by up to 5.0% and shifts atoms by up to 0.22 Å."]}, "run_times": {"this_property": ["Our DFT code, r²SCAN single point with Bader charges (8 atoms, 756 k-points, spin-polarised): 29 s on 16 vCPUs (AMD EPYC)."]}}